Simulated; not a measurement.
{"formula": "Ba2Cu(PO4)2", "space_group": "C2/m", "property": "infrared spectrum", "method": {"name": "r²SCAN, from the harmonic vibrations at Γ and the Born charges, with those charges from Berry phases, and with the electronic permittivity in HSE06", "program": "dft", "known_error": "In our tests of r²SCAN on 200 measured infrared and Raman lines of 41 crystals, half of the frequencies were within 1.6% and nine in ten within 7%, soft ones worst, but no intensity was compared with a measurement; none of those tests was on a magnet."}, "notes": ["In our tests HSE06's electronic permittivity was 5% below the measured one in MnO, and 7 to 25% below PBEsol+U's in four oxides.", "By symmetry, the optical modes are 11Ag + 7Bg, seen in Raman spectra alone; and 7Au + 11Bu, seen in infrared spectra alone.", "Only a few kinds of bond are examined in naming a mode's motion, so it may also stretch others.", "The magnetic order has less symmetry than the atoms, and the modes are averaged over its domains, so any splitting that it causes is left out.", "The lines are at their harmonic, transverse frequencies. Stability away from Γ wasn't calculated. Intensities are areas, averaged over directions and for a mole of the formula as it's written. A relative one has the largest as 100, and is null where symmetry forbids the line. Brackets give the direction of the field that is absorbed. Only the main shares of the kinetic energy are given.", "The remaining notes are on the crystal's structure and ground state.", "r²SCAN can choose the wrong magnetic order, or give one to a crystal that really has none."], "caution": "The crystal's structure or ground state is in some doubt; see the notes after the results.", "structure": {"cell": {"a": 12.2, "b": 5.142, "c": 6.896, "beta": 105.62}, "sites": [["Ba", "4i", 0.3262, 0, 0.2855], ["Cu", "2a", 0, 0, 0], ["P", "4i", 0.3673, 0, 0.7987], ["O", "4i", 0.2456, 0, 0.6581], ["O", "4i", 0.4539, 0, 0.6769], ["O", "8j", 0.1215, 0.2561, 0.0622]], "relaxed_in": "r²SCAN", "starting_structure": "a calculated one from the Open Quantum Materials Database"}, "values": {"infrared_active_lines": 18, "strongest_line_cm-1": 930, "its_intensity_km_per_mol": 2226, "total_intensity_km_per_mol": 7519, "highest_polar_longitudinal_frequency_cm-1": 1155, "lines": [{"frequency_cm-1": 70, "symmetry": "Bg", "relative_intensity": null, "raman_active": true, "kinetic_energy": "Ba 59%, O 32%"}, {"frequency_cm-1": 87, "symmetry": "Ag", "relative_intensity": null, "raman_active": true, "kinetic_energy": "Ba 88%"}, {"frequency_cm-1": 106, "symmetry": "Ag", "relative_intensity": null, "raman_active": true, "kinetic_energy": "Ba 86%"}, {"frequency_cm-1": 110, "symmetry": "Bg", "relative_intensity": null, "raman_active": true, "kinetic_energy": "O 58%, Ba 37%"}, {"frequency_cm-1": 121, "symmetry": "Au (∥ b)", "relative_intensity": 2, "raman_active": false, "kinetic_energy": "Ba 36%, O 29%, Cu 29%"}, {"frequency_cm-1": 125, "symmetry": "Bu (⊥ b)", "relative_intensity": 6, "raman_active": false, "kinetic_energy": "Ba 42%, Cu 34%, O 18%"}, {"frequency_cm-1": 131, "symmetry": "Bu (⊥ b)", "relative_intensity": 2, "raman_active": false, "kinetic_energy": "Cu 39%, O 34%, Ba 25%"}, {"frequency_cm-1": 143, "symmetry": "Au (∥ b)", "relative_intensity": 3, "raman_active": false, "kinetic_energy": "O 81%", "motion": "turns PO₄ groups"}, {"frequency_cm-1": 156, "symmetry": "Bg", "relative_intensity": null, "raman_active": true, "kinetic_energy": "O 93%", "motion": "turns PO₄ groups"}, {"frequency_cm-1": 167, "symmetry": "Ag", "relative_intensity": null, "raman_active": true, "kinetic_energy": "O 63%, P 24%", "motion": "shifts PO₄ groups"}, {"frequency_cm-1": 178, "symmetry": "Bu (⊥ b)", "relative_intensity": 11, "raman_active": false, "kinetic_energy": "O 46%, Ba 21%, Cu 19%"}, {"frequency_cm-1": 210, "symmetry": "Ag", "relative_intensity": null, "raman_active": true, "kinetic_energy": "O 71%, P 17%"}, {"frequency_cm-1": 211, "symmetry": "Bu (⊥ b)", "relative_intensity": 9, "raman_active": false, "kinetic_energy": "O 57%, Cu 24%"}, {"frequency_cm-1": 218, "symmetry": "Au (∥ b)", "relative_intensity": 0, "raman_active": false, "kinetic_energy": "O 93%", "motion": "turns PO₄ groups"}, {"frequency_cm-1": 246, "symmetry": "Bg", "relative_intensity": null, "raman_active": true, "kinetic_energy": "O 87%", "motion": "turns PO₄ groups"}, {"frequency_cm-1": 273, "symmetry": "Ag", "relative_intensity": null, "raman_active": true, "kinetic_energy": "O 76%, P 22%"}, {"frequency_cm-1": 309, "symmetry": "Au (∥ b)", "relative_intensity": 25, "raman_active": false, "kinetic_energy": "O 53%, Cu 44%"}, {"frequency_cm-1": 324, "symmetry": "Bu (⊥ b)", "relative_intensity": 5, "raman_active": false, "kinetic_energy": "Cu 53%, O 35%"}, {"frequency_cm-1": 409, "symmetry": "Ag", "relative_intensity": null, "raman_active": true, "kinetic_energy": "O 99%", "motion": "bends PO₄ groups"}, {"frequency_cm-1": 423, "symmetry": "Bg", "relative_intensity": null, "raman_active": true, "kinetic_energy": "O 99%", "motion": "bends PO₄ groups"}, {"frequency_cm-1": 447, "symmetry": "Bu (⊥ b)", "relative_intensity": 0, "raman_active": false, "kinetic_energy": "O 98%", "motion": "bends PO₄ groups"}, {"frequency_cm-1": 464, "symmetry": "Au (∥ b)", "relative_intensity": 3, "raman_active": false, "kinetic_energy": "O 97%", "motion": "bends PO₄ groups"}, {"frequency_cm-1": 531, "symmetry": "Bu (⊥ b)", "relative_intensity": 18, "raman_active": false, "kinetic_energy": "O 76%, P 24%", "motion": "bends PO₄ groups"}, {"frequency_cm-1": 550, "symmetry": "Bg", "relative_intensity": null, "raman_active": true, "kinetic_energy": "O 73%, P 27%", "motion": "bends PO₄ groups"}, {"frequency_cm-1": 561, "symmetry": "Au (∥ b)", "relative_intensity": 8, "raman_active": false, "kinetic_energy": "O 65%, P 29%", "motion": "bends PO₄ groups"}, {"frequency_cm-1": 567, "symmetry": "Ag", "relative_intensity": null, "raman_active": true, "kinetic_energy": "O 82%, P 18%", "motion": "bends PO₄ groups"}, {"frequency_cm-1": 609, "symmetry": "Ag", "relative_intensity": null, "raman_active": true, "kinetic_energy": "O 78%, P 21%", "motion": "bends PO₄ groups"}, {"frequency_cm-1": 612, "symmetry": "Bu (⊥ b)", "relative_intensity": 11, "raman_active": false, "kinetic_energy": "O 73%, P 22%", "motion": "bends PO₄ groups"}, {"frequency_cm-1": 930, "symmetry": "Bg", "relative_intensity": null, "raman_active": true, "kinetic_energy": "O 58%, P 42%", "motion": "stretches P–O antisymmetrically"}, {"frequency_cm-1": 930, "symmetry": "Au (∥ b)", "relative_intensity": 100, "raman_active": false, "kinetic_energy": "O 58%, P 42%", "motion": "stretches P–O antisymmetrically"}, {"frequency_cm-1": 940, "symmetry": "Bu (⊥ b)", "relative_intensity": 4, "raman_active": false, "kinetic_energy": "O 98%", "motion": "stretches P–O symmetrically"}, {"frequency_cm-1": 942, "symmetry": "Ag", "relative_intensity": null, "raman_active": true, "kinetic_energy": "O 99%", "motion": "stretches P–O symmetrically"}, {"frequency_cm-1": 1008, "symmetry": "Bu (⊥ b)", "relative_intensity": 64, "raman_active": false, "kinetic_energy": "O 60%, P 40%", "motion": "stretches P–O antisymmetrically"}, {"frequency_cm-1": 1043, "symmetry": "Ag", "relative_intensity": null, "raman_active": true, "kinetic_energy": "O 56%, P 44%", "motion": "stretches P–O antisymmetrically"}, {"frequency_cm-1": 1093, "symmetry": "Bu (⊥ b)", "relative_intensity": 64, "raman_active": false, "kinetic_energy": "O 57%, P 43%", "motion": "stretches P–O antisymmetrically"}, {"frequency_cm-1": 1112, "symmetry": "Ag", "relative_intensity": null, "raman_active": true, "kinetic_energy": "O 58%, P 41%", "motion": "stretches P–O antisymmetrically"}]}, "ground_state": {"method": "r²SCAN", "program": "dft", "energy_above_hull_meV_per_atom": 0, "magnetic_order": "antiferromagnetic"}, "notes_on_the_results": {"notes": ["The Born charges, as means over directions and each element's atoms, are 2.65 for Ba, 1.82 for Cu, 3.34 for P and −1.73 for O. A line's dipole needn't follow from the mean Born charges, since their principal values run from 0.57 to 2.78 for Cu and from −2.70 to −1.00 for O.", "The remaining notes are on the crystal's structure and ground state.", "The crystal's relaxation began in space group P-1 with 13 atoms in the primitive cell, and ended within 0.03 Å of the higher symmetry of space group C2/m.", "Without a U, the gap in r²SCAN of a compound with moments on an open d shell can be several times too narrow."]}, "run_times": {"this_property": ["r²SCAN finite-difference Γ-point phonons with their ground state (26 atoms, 48 k-points, spin-polarised): 14 min on 16 vCPUs (Intel Xeon).", "r²SCAN single point with Berry-phase polarisation, 40 runs (26 atoms, 75 k-points, spin-polarised): 17 s to 2.3 min each on 16 vCPUs (Intel Xeon), summing to 36 min.", "HSE06 single point (26 atoms, 12 k-points, spin-polarised): 51 s on 16 vCPUs (Intel Xeon).", "HSE06 DFPT permittivity and Born charges with their ground state (26 atoms, 12 k-points, further k-points of its own for the field's response, spin-polarised): 9.2 min on 32 vCPUs (Intel Xeon).", "Together these used 18 vCPU-hours."]}}